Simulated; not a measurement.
{"formula": "ScMgCo4", "space_group": "F-43m", "property": "plasma frequency and Fermi velocity", "method": {"name": "r²SCAN", "program": "The DFT code and BoltzTraP2 26.3.1", "known_error": "In our tests on 28 metals, its plasma frequencies missed the measured ones by 13% in the median and were mostly too high, most of all in the magnets Fe and FeSn, at 1.7 and 2.6 times the measured."}, "notes": ["BoltzTraP2 interpolated the bands from 220 irreducible k-points. The sums over the Fermi surface are at 300 K, without spin–orbit coupling. The plasma frequency is Drude's, unscreened. All electrons are taken to have one mean free path λ, which isn't calculated. Correlations that make electrons heavier are left out.", "These are the figures of the magnetic order that is given, and can change much with that order.", "The remaining notes are on the crystal's structure and ground state.", "r²SCAN can give a metal moments that are too large, or that the real one lacks, and can choose the wrong order."], "structure": {"cell": {"a": 6.86}, "sites": [["Sc", "4a", 0, 0, 0], ["Mg", "4c", 0.25, 0.25, 0.25], ["Co", "16e", 0.6252, 0.6252, 0.6252]], "relaxed_in": "r²SCAN", "starting_structure": "a calculated one from the Open Quantum Materials Database"}, "values": {"plasma_frequency_eV": 4.56, "rms_fermi_velocity_1e5_m_per_s": 3.21, "resistivity_times_mean_free_path_1e-16_ohm_m2": 9.06, "spin_polarisation_of_current_percent": 31}, "ground_state": {"method": "r²SCAN", "program": "dft", "energy_above_hull_meV_per_atom": 0, "magnetic_order": "ferromagnetic"}, "notes_on_the_results": {"notes": ["The mean plasma frequency is 3.69 eV for the majority spin and 2.68 eV for the minority spin, which add in squares. In these sums the two spins have 0.20 and 0.84 states per eV and atom, with root-mean-square velocities of 5.89 and 2.10 × 10⁵ m/s. With one relaxation time, the current's spin polarisation is 31%, in favour of the majority spin."]}, "run_times": {"this_property": ["r²SCAN single point with band energies, 2 runs (6 atoms, 10×10×10 k-mesh, spin-polarised): 21 s (bands at 45 k-points) and 26 s (bands at 104 k-points) on 4 vCPUs (AMD EPYC).", "r²SCAN single point with band energies, 3 runs (6 atoms, 10×10×10 k-mesh, spin-polarised): from 14 s to 17 s (both of those: bands at 320 k-points) on 16 vCPUs (AMD EPYC), summing to 46 s.", "BoltzTraP2, band interpolation and Boltzmann transport, 3 runs (6 atoms, 13 bands): from 19 s (45 irreducible k-points) to 20 s (104 irreducible k-points) on 4 vCPUs (Intel Xeon), summing to 58 s.", "Together these used 19 vCPU-minutes."]}}